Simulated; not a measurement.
{"formula": "GaN", "space_group": "P6_3mc", "property": "point defect", "of": {"defect": "interstitial Li"}, "method": {"name": "r²SCAN supercell at one k-point, searched from several starting structures in PBEsol, corrected for its size, and set against HSE06's band edges, with the energies of the states that are stable or nearly so from a larger supercell of 140 atoms", "program": "VASP 6.6.1, with our DFT code for the band edges and the permittivity, and pydefect 0.10.1 for the correction", "known_error": "This sort of defect wasn't checked systematically, but donors' levels deeper than 0.1 eV were 0.4 eV from measured ones on average, and anion vacancies' 0.6 eV; formation energies were 0.5 eV off for Schottky and Frenkel pairs, nearly all in halides, and a like calculation of neutral oxygen vacancies was 0.8 eV off; those tests had no larger supercell."}, "notes": ["Charges from +1 to −1 were calculated, in a supercell of 72 atoms whose images lie 9.5 Å apart. There, at one mean-value k-point, away from Γ, VASP relaxed eight defect structures with PBEsol, and then, with r²SCAN, the best at each charge that the defect held. A relaxation stops, often at its first step in the second functional, once it is predicted to gain under 4 meV more in the first or 8 meV in the second, and that gain is counted. One that runs out of steps may have up to 50 meV left. The size correction (after Kumagai and Oba) uses a static permittivity of 9.6 to 10.6 by axis.", "Only its likeliest places were calculated, so a lower one may have been missed. Only the nearest neighbours are listed, so longer bonds may be left out. HSE06 often makes so wide a gap too narrow, by a few tenths of an eV or, in the widest, by over 2 eV, so levels may lie further from one edge or both than is given, and one just inside the true gap may be missed. The edges' error also passes into the formation energies of charged states, and of those with a shallow or localised carrier.", "The remaining notes are on the crystal's structure and ground state.", "The gap in r²SCAN is typically 20 to 30% too narrow, by our tests."], "values": {"host_band_gap_eV": 3.2, "stable_charges": [1, 0], "transition_levels": [{"charges": "+1/0", "above_valence_band_eV": 3.17, "below_conduction_band_eV": 0.03, "kind": "shallow donor"}], "formation_energy_with_fermi_level_at_valence_band_top_eV": {"+1": -0.78, "0": 2.39}, "formation_energy_with_fermi_level_in_mid_gap_eV": 0.82, "growth_for_these_energies": {"favours_the_defect": "most", "chemical_potentials_from_elements_at_0_K_eV": {"Li": -0.54}, "in_equilibrium_with": ["solid Li₁₁Ga₁₂ from our own calculations", "solid Li₃GaN₂ from the Materials Project"]}}, "structure": {"cell": {"a": 3.183, "c": 5.183}, "sites": [["Ga", "2b", "1/3", "2/3", 0], ["N", "2b", "1/3", "2/3", 0.3768]], "relaxed_in": "r²SCAN", "starting_structure": "a calculated one from the Materials Project"}, "ground_state": {"method": "r²SCAN", "program": "our DFT code", "energy_above_hull_meV_per_atom": 0, "magnetic_order": "none"}, "notes_on_the_results": {"notes": ["Aligned by the mean electrostatic potential, HSE06's valence-band top lies 0.56 eV below r²SCAN's, and its conduction-band bottom 0.30 eV above r²SCAN's, whose gap is 2.34 eV with the supercell's settings. Unless it is said below, a deep level stays put while those edges move, so its depth changes by that edge's shift.", "With r²SCAN, VASP also relaxed the states that are stable or nearly so in a larger supercell, of 140 atoms whose images lie 12.2 Å apart, and corrected them likewise. That changed their energies by −0.03 eV at +1. The results include those changes, while the structures and any other state's energy are the first cell's. Counting from the valence-band top, the first cell alone gave (+1/0) shallow, about 0.027 eV from the conduction-band bottom by a hydrogen-like model.", "The level (+1/0) is shallow: no deeper state of its electron was found by a search that began in PBEsol, and a hydrogen-like model with a calculated band mass of 0.19 free-electron masses binds it by roughly 0.027 eV.", "At a charge of +1, it has 3 N at 1.95 Å and 3 Ga at 2.31 Å.", "From its element at 0 K, whatever else that would form, it costs 0.54 eV less.", "N₂ is taken as no richer than at 1000 K and 1 bar, and all else is at 0 K. With the Fermi level less than 0.78 eV above the valence-band top its energy is below zero, so it would form until it had pushed the Fermi level back.", "The functionals r²SCAN, HSE06 and DD-RSH-CAM agree that this defect can turn positive (a donor level), and that it is stable at a charge of +1 and 0. A level counts here however deep it is, and needn't dope the crystal. The one level that can be compared is (+1/0): r²SCAN, HSE06 and DD-RSH-CAM make it shallow by the same hydrogen-like model, and differ by under 1% of the gap. These results aren't independent: each hybrid starts from r²SCAN's structures and spins and tries no other charge, and r²SCAN takes HSE06's band edges.", "Across a series of dopants between the atoms in this crystal, r²SCAN, HSE06 and DD-RSH-CAM mostly agree on the trend of the levels that all three give as values. Among 7 dopants, 11 pairs of those levels have the same charges and lie at least 5% of the gap apart in some functional, and all three put 10 of these pairs in the same order. That leaves out any level that one of them doesn't settle, on which they may agree less. On whether a dopant can turn positive, negative, both or neither anywhere in the gap, they agree for 10 of the 10 whose stable charges all three give."]}, "run_times": {"this_property": ["Our DFT code, r²SCAN single point (4 atoms, 245 k-points): 5 s on 4 vCPUs (AMD EPYC).", "Our DFT code, HSE06 single point (4 atoms, 245 k-points): 9 s on 16 vCPUs (AMD EPYC).", "Our DFT code, r²SCAN single point with band energies (4 atoms, 486 k-points, bands at 4 k-points): 3 s on 4 vCPUs (AMD EPYC).", "Our DFT code, r²SCAN DFPT Γ-point phonons, permittivity and Born charges with their ground state (4 atoms, 486 k-points, further k-points of its own for the field's response): 17 s on 4 vCPUs (AMD EPYC).", "pydefect, finite-size charge corrections, 9 runs: 4 to 5 s each on 4 vCPUs (AMD EPYC), summing to 41 s.", "Its runs, timed or not, include those on the perfect crystal, and any on an element, but not those behind its hull of competing phases."]}}